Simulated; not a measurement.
{"formula": "RbBa2IrO4", "space_group": "I4/mmm", "property": "refractive index and optical absorption", "method": {"name": "r²SCAN by independent particles, moved to HSE06's gap, without excitons, local fields, phonons or spin–orbit coupling", "program": "dft", "known_error": "We have no test on magnets, and in our tests on 54 other crystals with direct gaps over 1.2 eV, it missed the refractive index measured below the gap by 3% on average."}, "notes": ["Spin–orbit coupling, which is left out, may change the gap and this spectrum.", "The onsets share the error of HSE06's gap. In our one test on a magnet of a 4d or 5d metal HSE06's gap was about 2 eV wider than the measured one, and in 44 magnetic insulators of 3d metals it missed by 0.7 eV on average.", "The remaining notes are on the crystal's structure and ground state.", "The magnetic orders were compared without spin–orbit coupling, which is strong on Ir, and can change which is lowest.", "r²SCAN can choose the wrong magnetic order, or give one to a crystal that really has none."], "caution": "Some of these results are doubtful; see the notes after them.", "values": {"refractive_index_at_long_wavelengths": 2.07, "electronic_permittivity": 4.27, "refractive_index_at_589_nm": 2.17, "refractive_index_at_589_nm_by_polarisation": {"across c": 2.22, "along c": 2.05}, "birefringence_at_long_wavelengths": 0.165, "birefringence_at_589_nm": 0.202, "abbe_number": null, "onset_of_direct_absorption_at_1_per_μm_eV": 2.27, "onset_above_band_gap_eV": 0.37, "onset_of_direct_absorption_at_10_per_μm_eV": 2.87, "direct_absorption_at_589_nm_per_μm": 0.0082, "efficiency_of_an_ideal_solar_cell_0.5_μm_thick_by_direct_absorption_percent": 10.1}, "structure": {"cell": {"a": 6.422, "c": 7.168}, "sites": [["Rb", "2a", 0, 0, 0], ["Ba", "4d", 0, 0.5, 0.25], ["Ir", "2b", 0, 0, 0.5], ["O", "8h", 0.2844, 0.2844, 0]], "relaxed_in": "r²SCAN", "starting_structure": "a calculated one from the Alexandria database"}, "ground_state": {"method": "r²SCAN", "program": "dft", "energy_above_hull_meV_per_atom": 44, "magnetic_order": "antiferromagnetic"}, "notes_on_the_results": {"notes": ["Every transition is moved up by 1.30 eV, which makes the least direct gap 2.00 eV, as in HSE06. The band gap in HSE06 is 1.90 eV, and without phonons nothing is absorbed between the two.", "The transition across r²SCAN's least direct gap is forbidden or nearly so: its Kane energy 2|p|²/m is under 0.01 eV. The first transition at that point whose mean Kane energy is 1 eV or more lies 2.41 eV higher.", "Some polarisation reaches 1 per μm at 2.25 eV, and at 2.53 eV all of them do, a spread of 0.28 eV. By axis, it is first reached at 2.28 eV across c and 2.25 eV along c. In between, the strongest absorption falls back to 1.1 per μm, at 2.42 eV.", "Up to 9 eV, the mean ε₂, smoothed by 0.1 eV, has peaks of 0.94 at 2.9 eV, 3.5 at 4.6 eV, 3.3 at 5.6 eV and 3.3 at 6.0 eV.", "Light of 589 nm lies above the direct gap, so the index there is the real part of a complex one, which we haven't tested and which can change fast with the wavelength. The mean index rises by 0.0559 from 656 to 486 nm, for an Abbe number of 20.9, which doesn't count, since the crystal absorbs at or near those wavelengths.", "Sunlight (AM1.5G) offers 16.9 mA/cm² above the band gap of 1.90 eV, of which a film 500 nm thick on a mirror, with no reflection at its front, absorbs 7.0 by direct transitions. With only the radiative loss of a perfect absorber with that gap, a film's efficiency would be 10.1%. That is as uncertain as the absorption near the edge.", "The shift exceeds the gap that it corrects, so the strength of the absorption near the edge is uncertain. Where that absorption is strong, the index is uncertain too, even at long wavelengths. In a magnet one shift for all transitions is crude, and those within an ion's own shell, which colour many such crystals, are missing. Its magnetic order, with its orbitals, has less symmetry than the given structure, and so adds to any difference between polarisations. Domains, or warmth, would average that part out. If p, d or f levels of Ir form a band edge, spin–orbit coupling mixes them, which can brighten a weak or forbidden transition, though not one that parity forbids, and can shrink the spread between polarisations.", "The order of its spins splits polarisations that the given structure makes alike, so the spread of the onsets is unsure, and the birefringence may owe something to that order.", "The remaining notes are on the crystal's structure and ground state.", "In its magnetic order, a distortion strains the crystal by up to 1.8% and shifts atoms by up to 0.03 Å, which is averaged out in the structure that is given.", "Without a U, the gap in r²SCAN of a compound with moments on an open d shell can be several times too narrow."]}, "run_times": {"this_property": ["HSE06 single point with band energies (16 atoms, 32 k-points, bands at 1 k-point, spin-polarised): 20 s on 16 vCPUs (Intel Xeon).", "r²SCAN single point with independent-particle optics (16 atoms, 144 k-points, 72-point k-mesh for the optics, 159 bands, k·p interpolation between the k-points, spin-polarised): 66 s on 16 vCPUs (Intel Xeon).", "r²SCAN single point with independent-particle optics (16 atoms, 144 k-points, 1 k-point for the optics, 53 empty bands, spin-polarised): 37 s on 16 vCPUs (Intel Xeon).", "Together these used 33 vCPU-minutes."]}}